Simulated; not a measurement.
{"subject": "Diffusion of Br along the coincidence interface of Ru(0001) with Ti-terminated TiN(111)", "series": ["Solutes and the host's own atoms diffusing along the coincidence interface of Ru(0001) with Ti-terminated TiN(111), in which the moving element changes", "Diffusion of Br along interfaces of Ru (hcp), in which the liner or cap changes"], "method": "Plane-wave PAW r²SCAN, at a cutoff of 510 eV, with no spin–orbit coupling, zero-point energy, tunnelling or entropy. The periodic cell has 187 sites and one defect, 10.8 Å from its images. Its size is fixed, as are the atoms at its second interface, 12.9 Å away through the Ru and 9.5 Å on the other side. The perfect crystal's cell has 96 sites, and meshes that are about as dense. A learned potential proposed the defect's forms and the hops between them, some of several atoms at once, from 4.5 Å into the Ru, where heights are negative, to 1.0 Å beyond the interface. The guest wasn't tried on the sites of the TiN or inside that, where it may lie lower. An optimiser of ours then relaxed on r²SCAN's forces the forms that might be lowest, and the forms and saddles of the lowest routes, aiming at 0.03 eV/Å, on 4 k-points and with a Gaussian smearing of 0.25 eV. Those runs had no spin. It passed by those of the host's hops that the potential, corrected by the case's DFT results, put about 0.3 eV or more under their route's top. Hops in which atoms pass from site to site in a ring round the cell were left out. Each relaxed hop was traced from end to end, in steps that move no atom by more than about 1 Å, so a short one may have no points but its ends and its top. No frequencies were calculated. Each energy is a single point on 25 k-points, with a search for lower electronic states, extrapolated from a smearing of 0.15 eV. There the program solves a few k-points and interpolates to the rest, and the search's trials take a coarser mesh. The other methods are such single points on r²SCAN's deciding structures, on 25 k-points, scaled to their own volume of Ru: PBEsol (480 eV, lengths × 0.9954) and RPBE (480 eV, lengths × 1.0116). Lengths, charges and moments are r²SCAN's. A route is a chain of hops that carries Br on without end, at least partly along the named direction, and its migration barrier is its highest point over that defect's lowest form. A guest and its vacancy or extra atom travel together, within about half the cell's width, so routes on which they part are left out. Each activation energy counts from the lowest state in its own cell, so where the interface binds the mover it can have a higher one than the crystal and still carry more. An activation energy adds the cost of forming that defect from the lowest state of Br in the same cell, with the host's atoms taken from or given to the perfect crystal.", "known_errors": "In random cases without a gap, a second search, twice as hard and on another potential, changed the easiest direction's value by 0.03 eV on average (2% of the mean value), and by over 0.1 eV in 4 of 32, and the other direction's by 0.02 eV on average (1% of the mean value), and by over 0.1 eV in 3 of 32. In tests, mostly of metals' grain boundaries, a new search in a cell of about twice the area changed the easiest direction's value by 0.15 eV on average (8% of the mean value), and by over 0.1 eV in 7 of 12, and the other direction's by 0.13 eV on average (6% of the mean value), and by over 0.1 eV in 3 of 11. One ordered boundary or interface at 0 K isn't a real one, which is more disordered and has many routes.", "lab_check": "This sort missed its lab check, of activation energies along wires' interfaces. Differences between liners or caps were off by 0.39 eV, or 128% of their measured size. Real liners and caps are often amorphous, and ours are crystals.", "clean_interface": {"method": "r²SCAN", "surface_cells_of_wire_and_partner": [16, 13], "angle_between_their_shortest_lattice_vectors_deg": 13.9, "wire_strain_percent": 0, "partner_principal_strains_percent": [0.3, 0.3], "wire_thickness_A": 12.9, "partner_thickness_A": 9.5, "wire_atoms_in_a_full_layer": 16, "wire_atoms_added_at_the_interface": 0, "wires_outer_layers": [{"atoms": 16, "spacing_from_the_partners_first_layer_A": 2.24}], "pairs_across_the_interface": {"Ru-N": {"shortest_A": 3.45}, "Ru-Ti": {"shortest_A": 2.41, "within_3.67_A": {"pairs_per_nm2": 53.3, "mean_A": 2.99}}}, "work_of_separation_J_m2": 5.19, "work_of_parting_one_layer_within_the_wire_J_m2": 4.95, "found_by": "learned potentials' searches over translations and the number of the wire's atoms, with the lowest forms relaxed in r²SCAN. The orientation and termination were chosen, and the interface was kept sharp."}, "in_the_perfect_crystal": [{"defect": "Br on a site", "searched": {"PET-MAD": {"starts": 5, "forms": 1}, "r²SCAN": {"forms": 1}}, "forms": [{"form": "A", "Br": {"neighbours_A": {"Ru": [2.56, 2.56, 2.57, 2.77, 2.77, 2.78, 2.79, 2.79, 2.8, 2.85, 2.85, 2.86]}, "next_atom_beyond_those_A": 3.66, "Voronoi_volume_A3": 14.5, "from_the_nearest_Ru_site_A": 0.19, "Bader_charge_e": -0.29}, "over_the_lowest_form_eV": {"r²SCAN": 0.0}}], "lowest_form_over_the_lowest_state_of_Br_here_eV": {"r²SCAN": 0.0, "PBEsol": 0.0, "RPBE": 0.0}}, {"defect": "Br in place of Ru, with one Ru vacancy", "searched": {"PET-MAD": {"starts": 40, "forms": 9, "paths": 40}, "r²SCAN": {"forms": 3, "paths": 2}}, "forms": [{"form": "A", "Br": {"neighbours_A": {"Ru": [2.44, 2.44, 2.47, 2.48]}, "next_atom_beyond_those_A": 2.89, "Voronoi_volume_A3": 17.3, "from_the_nearest_Ru_site_A": 0.87, "Bader_charge_e": -0.3}, "emptiest_Ru_site_before_it_was_emptied": {"neighbours_A": {"Ru": [2.64, 2.64, 2.64, 2.64, 2.64, 2.64, 2.7, 2.7, 2.7, 2.7, 2.7, 2.7]}, "next_atom_beyond_those_A": 3.78, "Voronoi_volume_A3": 13.5}, "nearest_atom_to_that_site_now_A": 1.77, "Br_to_that_A": 1.77, "over_the_lowest_form_eV": {"r²SCAN": 0.0}}, {"form": "B", "Br": {"neighbours_A": {"Ru": [2.42, 2.43, 2.43, 2.56, 2.81, 2.81]}, "next_atom_beyond_those_A": 3.17, "Voronoi_volume_A3": 17.1, "from_the_nearest_Ru_site_A": 0.92, "Bader_charge_e": -0.31}, "emptiest_Ru_site_before_it_was_emptied": {"neighbours_A": {"Ru": [2.64, 2.64, 2.64, 2.64, 2.64, 2.64, 2.7, 2.7, 2.7, 2.7, 2.7, 2.7]}, "next_atom_beyond_those_A": 3.78, "Voronoi_volume_A3": 13.5}, "nearest_atom_to_that_site_now_A": 1.79, "Br_to_that_A": 1.79, "over_the_lowest_form_eV": {"r²SCAN": 0.16}}], "lowest_form_over_the_lowest_state_of_Br_here_eV": {"r²SCAN": 1.4, "PBEsol": 1.79, "RPBE": 1.4}, "main_hops": [{"hop": 1, "between_forms": ["B", "B"], "atoms_that_move_A": [["Ru", 2.89], ["Br", 1.03]], "Br_at_the_top": {"neighbours_A": {"Ru": [2.59, 2.65, 2.65, 2.65, 2.65, 2.69, 2.7, 2.78, 2.79, 2.88, 2.88]}, "next_atom_beyond_those_A": 3.67, "Voronoi_volume_A3": 14.9, "Bader_charge_e": -0.34}, "top_over_its_two_ends_eV": {"r²SCAN": [2.57, 2.57]}, "top_over_the_lowest_form_eV": {"r²SCAN": 2.74}}], "lowest_route_in_any_direction": {"hops_in_a_repeat": 5, "repeat_A": 2.7, "highest_hop": 1, "migration_barrier_eV": {"r²SCAN": 2.74, "PBEsol": 2.72, "RPBE": 2.51}}}, {"defect": "Br as an interstitial, or on a site beside an interstitial Ru atom", "not_calculated": "The learned potential put this defect's forms, and any routes that it found, over 1 eV above another's."}], "at_the_interface": [{"defect": "Br on a site", "searched": {"PET-MAD": {"starts": 28, "forms": 12}, "r²SCAN": {"forms": 4}}, "forms": [{"form": "A", "Br": {"height_A": -1.27, "neighbours_A": {"Ti": [2.49], "Ru": [2.49, 2.51, 2.55, 2.55, 2.79, 2.86, 2.87, 2.98, 3.01]}, "next_atom_beyond_those_A": 3.41, "Voronoi_volume_A3": 14.8, "from_the_nearest_Ru_site_A": 0.26, "Bader_charge_e": -0.48}, "over_the_lowest_form_eV": {"r²SCAN": 0.0}}, {"form": "B", "Br": {"height_A": -0.77, "neighbours_A": {"Ti": [2.57, 2.62, 2.71], "Ru": [2.57, 2.59, 2.63, 2.86, 2.99, 2.99, 3.08, 3.1, 3.16]}, "next_atom_beyond_those_A": 3.46, "Voronoi_volume_A3": 15.4, "from_the_nearest_Ru_site_A": 0.43, "Bader_charge_e": -0.63}, "over_the_lowest_form_eV": {"r²SCAN": 0.1}}], "lowest_form_over_the_lowest_state_of_Br_here_eV": {"r²SCAN": 0.04, "PBEsol": 0.0, "RPBE": 0.0}}, {"defect": "Br in place of Ru, with one Ru vacancy", "searched": {"PET-MAD": {"starts": 292, "forms": 247, "paths": 398}, "r²SCAN": {"forms": 25, "paths": 16, "further_tops_looked_at": 13}}, "forms": [{"form": "A", "Br": {"height_A": -0.86, "neighbours_A": {"Ru": [2.46, 2.52, 2.58], "Ti": [2.49, 2.51]}, "next_atom_beyond_those_A": 3.18, "Voronoi_volume_A3": 17.5, "from_the_nearest_Ru_site_A": 1.24, "Bader_charge_e": -0.63}, "emptiest_Ru_site_before_it_was_emptied": {"height_A": -1.21, "neighbours_A": {"Ti": [2.41], "Ru": [2.59, 2.59, 2.63, 2.67, 2.67, 2.68, 2.68, 2.69, 2.75]}, "next_atom_beyond_those_A": 3.48, "Voronoi_volume_A3": 14.1}, "nearest_atom_to_that_site_now_A": 1.54, "Br_to_that_A": 1.54, "over_the_lowest_form_eV": {"r²SCAN": 0.0}}, {"form": "B", "Br": {"height_A": -0.88, "neighbours_A": {"Ti": [2.4, 2.86, 2.98], "Ru": [2.41, 2.59, 2.65, 3.01]}, "next_atom_beyond_those_A": 3.2, "Voronoi_volume_A3": 18.5, "from_the_nearest_Ru_site_A": 1.12, "Bader_charge_e": -0.59}, "emptiest_Ru_site_before_it_was_emptied": {"height_A": -1.08, "neighbours_A": {"Ru": [2.64, 2.65, 2.68, 2.68, 2.7, 2.7, 2.72, 2.74, 2.8], "Ti": [2.68, 2.7, 3.03]}, "next_atom_beyond_those_A": 3.63, "Voronoi_volume_A3": 14.2}, "nearest_atom_to_that_site_now_A": 1.65, "Br_to_that_A": 1.65, "over_the_lowest_form_eV": {"r²SCAN": 1.67}}, {"form": "C", "Br": {"height_A": -0.77, "neighbours_A": {"Ti": [2.59, 2.63, 2.67], "Ru": [2.61, 2.62, 2.71, 2.86, 2.95, 3.0, 3.03, 3.05, 3.13]}, "next_atom_beyond_those_A": 3.47, "Voronoi_volume_A3": 15.5, "from_the_nearest_Ru_site_A": 0.45, "Bader_charge_e": -0.64}, "emptiest_Ru_site_before_it_was_emptied": {"height_A": -1.11, "neighbours_A": {"Ti": [2.45, 3.07, 3.12], "Ru": [2.62, 2.66, 2.67, 2.67, 2.69, 2.7, 2.72, 2.74, 2.79]}, "next_atom_beyond_those_A": 3.69, "Voronoi_volume_A3": 14.2}, "nearest_atom_to_that_site_now_A": 2.3, "Br_to_that_A": 4.78, "over_the_lowest_form_eV": {"r²SCAN": 2.31}}], "lowest_form_over_the_lowest_state_of_Br_here_eV": {"r²SCAN": 0.0, "PBEsol": 0.28, "RPBE": 0.02}, "main_hops": [{"hop": 1, "between_forms": ["one that isn't listed", "C"], "atoms_that_move_A": [["Ru", 2.7]], "Ru_at_the_top": {"height_A": -0.97, "neighbours_A": {"Ti": [2.4], "Ru": [2.44, 2.5, 2.54]}, "next_atom_beyond_those_A": 2.81, "Voronoi_volume_A3": 17.4, "Bader_charge_e": -0.63}, "top_over_the_lowest_form_eV": {"r²SCAN": 3.49}}, {"hop": 2, "between_forms": ["B", "C"], "atoms_that_move_A": [["Ru", 2.54], ["Br", 1.37]], "Br_at_the_top": {"height_A": -0.85, "neighbours_A": {"Ti": [2.55, 2.63, 2.92], "Ru": [2.71, 2.72, 2.72, 2.85, 2.95, 2.96, 2.99, 3.0]}, "next_atom_beyond_those_A": 3.41, "Voronoi_volume_A3": 16.4, "Bader_charge_e": -0.63}, "top_over_its_two_ends_eV": {"r²SCAN": [1.82, 1.18]}, "top_over_the_lowest_form_eV": {"r²SCAN": 3.49}}], "lowest_route_along_[2-1-10]": {"hops_in_a_repeat": 22, "repeat_A": {"[2-1-10]": 5.41, "[01-10]": 9.37}, "highest_hop": 2, "migration_barrier_eV": {"r²SCAN": 3.49, "PBEsol": 3.45, "RPBE": 3.15}}, "lowest_route_along_[01-10]": {"hops_in_a_repeat": 22, "repeat_A": {"[2-1-10]": 5.41, "[01-10]": 9.37}, "highest_hop": 2, "migration_barrier_eV": {"r²SCAN": 3.49, "PBEsol": 3.45, "RPBE": 3.15}}}, {"defect": "Br as an interstitial, or on a site beside an interstitial Ru atom", "not_calculated": "The learned potential put this defect's forms, and any routes that it found, over 1 eV above another's."}], "result": {"in the perfect crystal": {"carried_in_r²SCAN_by": "Br in place of Ru, with one Ru vacancy", "activation_energy_eV": {"r²SCAN": 4.13, "PBEsol": 4.5, "RPBE": 3.91}}, "along [2-1-10]": {"carried_in_r²SCAN_by": "Br in place of Ru, with one Ru vacancy", "activation_energy_eV": {"r²SCAN": 3.49, "PBEsol": 3.73, "RPBE": 3.18}}, "along [01-10]": {"carried_in_r²SCAN_by": "Br in place of Ru, with one Ru vacancy", "activation_energy_eV": {"r²SCAN": 3.49, "PBEsol": 3.73, "RPBE": 3.18}}, "segregation_energy_eV_negative_if_bound": {"r²SCAN": -1.51, "PBEsol": -1.49, "RPBE": -1.32}, "easiest_top_over_the_lowest_state_in_the_perfect_crystal_eV": {"r²SCAN": 1.98, "PBEsol": 2.24, "RPBE": 1.85}, "easiest_direction_less_the_perfect_crystal_eV": {"r²SCAN": -0.64, "PBEsol": -0.77, "RPBE": -0.74}, "agreement": "The methods agree on the sign. In r²SCAN, PBEsol and RPBE the activation energy is lower along the interface. They span 0.13 eV, or 17% of the largest.", "with_the_segregation_energy_counted": {"about": "That difference plus the segregation energy is the change in the activation energy of the flux of Br, while it's dilute and in equilibrium with the perfect crystal. A strongly bound one soon fills its sites, and then gains less.", "easiest_direction_less_the_perfect_crystal_eV": {"r²SCAN": -2.15, "PBEsol": -2.26, "RPBE": -2.06}, "agreement": "The methods agree on the sign. In r²SCAN, PBEsol and RPBE that flux has a lower activation energy along the interface. They span 0.20 eV, or 9% of the largest."}, "log10_rates": {"about": "The common logarithm of (kT/h) exp(−E/kT), per second, with that activation energy as E. The prefactor is assumed, and entropies and correlation are left out, so it may be off by a few powers of ten.", "at_100_C": {"easiest direction": {"r²SCAN": -34.2, "PBEsol": -37.5, "RPBE": -30.1, "spread": 7.4}, "perfect crystal": {"r²SCAN": -42.9, "PBEsol": -47.9, "RPBE": -39.9, "spread": 8.0}}, "at_400_C": {"easiest direction": {"r²SCAN": -13.0, "PBEsol": -14.8, "RPBE": -10.7, "spread": 4.1}, "perfect crystal": {"r²SCAN": -17.8, "PBEsol": -20.5, "RPBE": -16.1, "spread": 4.4}}}}, "structures": {"of": "Br in place of Ru, with one Ru vacancy, at the interface, relaxed in r²SCAN", "cell_A": [[10.8172, 0.0, 0.0], [-5.4086, 9.368, 0.0], [5.4086, -3.1227, 22.3658]], "interface_at_z_A": 11.18, "symbols": "N N N N N N N N N N N N N Ti Ti Ti Ti Ti Ti Ti Ti Ti Ti Ti Ti Ti Ru Ru Ru Ru Ru Ru Ru Ru Ru Ru Ru Ru Ru Ru Ru Ru Ti Ti Ti Ti Ti Ti Ti Ti Ti Ti Ti Ti Ti N N N N N N N N N N N N N Ti Ti Ti Ti Ti Ti Ti Ti Ti Ti Ti Ti Ti N N N N N N N N N N N N N Ti Ti Ti Ti Ti Ti Ti Ti Ti Ti Ti Ti Ti Ru Ru Ru Ru Ru Ru Ru Ru Ru Ru Ru Ru Ru Ru Ru Ru Ru Ru Ru Ru Ru Ru Ru Ru Ru Ru Ru Ru Ru Ru Ru Ru Ru Ru Ru Ru Ru Ru Ru Ru Ru Ru Ru Ru Ru Ru Ru Ru Ru Ru Ru Ru Ru Ru Ru Ru Ru Ru Ru Ru Ru Ru Ru Ru Ru Ru Ru Ru Ru Ru Ru Ru Ru Ru Ru Ru Ru Ru Br", "lowest_form_A": [[9.99, 3.34, 18.35], [12.06, 1.21, 18.32], [2.09, 4.08, 18.36], [14.12, -0.96, 18.36], [4.12, 1.94, 18.35], [5.0, 4.84, 18.37], [0.02, 6.22, 18.4], [6.19, -0.24, 18.4], [7.04, 2.65, 18.37], [7.91, 5.51, 18.37], [8.33, -2.35, 18.4], [9.15, 0.51, 18.36], [11.24, -1.65, 18.35], [8.7, 2.21, 19.55], [10.82, 0.04, 19.5], [11.66, 2.86, 19.5], [12.87, -2.19, 19.55], [2.87, 0.72, 19.5], [3.78, 3.61, 19.55], [9.57, 5.0, 19.54], [4.91, -1.5, 19.53], [5.77, 1.47, 19.54], [6.65, 4.33, 19.54], [1.76, 5.74, 19.53], [7.88, -0.61, 19.53], [4.61, 6.52, 19.54], [1.18, 5.91, 21.86], [5.34, -1.08, 21.86], [3.97, 1.2, 21.75], [2.53, 3.52, 21.76], [3.86, 5.81, 21.76], [8.02, -1.2, 21.86], [6.76, 1.18, 21.76], [5.32, 3.51, 21.74], [6.6, 5.89, 21.74], [10.68, -1.15, 21.75], [9.41, 1.17, 21.76], [8.02, 3.59, 21.74], [9.32, 6.0, 21.76], [13.42, -1.06, 21.76], [12.06, 1.21, 21.77], [10.7, 3.58, 21.75], [7.53, 7.23, 12.27], [9.52, 5.07, 12.26], [5.02, -1.41, 12.33], [0.8, 3.02, 12.26], [1.66, 5.81, 12.32], [7.91, -0.73, 12.32], [3.01, 0.81, 12.32], [3.76, 3.68, 12.29], [4.61, 6.47, 12.28], [10.82, -0.09, 12.21], [5.84, 1.5, 12.29], [6.65, 4.35, 12.31], [8.67, 2.16, 12.32], [-1.64, 6.74, 13.48], [0.4, 4.61, 13.47], [1.25, 7.47, 13.51], [2.48, 2.46, 13.42], [3.32, 5.34, 13.49], [9.58, -1.19, 13.45], [4.59, 0.27, 13.48], [5.4, 3.16, 13.48], [6.27, 6.03, 13.46], [12.5, -0.44, 13.42], [7.46, 0.95, 13.5], [8.31, 3.85, 13.47], [10.39, 1.7, 13.39], [7.92, 5.54, 14.67], [9.98, 3.38, 14.66], [0.0, 6.26, 14.68], [12.04, 1.23, 14.62], [2.08, 4.11, 14.66], [2.91, 7.0, 14.68], [3.32, -0.94, 14.66], [4.15, 1.96, 14.67], [4.99, 4.85, 14.68], [11.24, -1.65, 14.65], [6.23, -0.22, 14.68], [7.05, 2.65, 14.69], [9.16, 0.5, 14.65], [9.57, 5.05, 15.92], [11.64, 2.9, 15.89], [1.66, 5.79, 15.93], [2.9, 0.74, 15.89], [3.74, 3.63, 15.91], [4.58, 6.51, 15.92], [4.99, -1.43, 15.93], [5.81, 1.46, 15.92], [6.65, 4.34, 15.92], [12.9, -2.15, 15.91], [7.9, -0.7, 15.93], [8.73, 2.17, 15.9], [10.82, 0.02, 15.88], [8.32, 3.84, 17.15], [10.39, 1.68, 17.15], [0.42, 4.57, 17.16], [12.49, -0.46, 17.15], [2.48, 2.42, 17.15], [3.33, 5.31, 17.16], [9.15, 6.73, 17.16], [4.57, 0.25, 17.17], [5.39, 3.14, 17.16], [6.25, 6.03, 17.16], [6.65, -1.91, 17.2], [7.47, 0.97, 17.16], [9.57, -1.18, 17.16], [10.68, 0.44, 1.6], [9.35, 2.77, 1.55], [8.01, 5.09, 1.53], [6.63, 7.44, 1.55], [2.59, 0.39, 1.58], [1.26, 2.77, 1.6], [-0.09, 5.09, 1.53], [-1.46, 7.42, 1.53], [5.28, 0.4, 1.54], [3.95, 2.75, 1.55], [2.61, 5.12, 1.53], [1.24, 7.44, 1.51], [7.97, 0.43, 1.53], [6.64, 2.76, 1.52], [5.29, 5.12, 1.53], [3.93, 7.47, 1.53], [9.33, -0.37, 3.65], [7.98, 1.97, 3.66], [6.64, 4.31, 3.65], [5.28, 6.65, 3.66], [1.23, -0.38, 3.68], [-0.12, 1.98, 3.68], [-1.47, 4.32, 3.66], [-2.82, 6.64, 3.65], [3.95, -0.39, 3.65], [2.6, 1.97, 3.68], [1.25, 4.33, 3.66], [-0.11, 6.65, 3.64], [6.64, -0.38, 3.65], [5.3, 1.96, 3.65], [3.94, 4.32, 3.67], [2.59, 6.66, 3.65], [8.0, 0.41, 5.83], [6.64, 2.74, 5.83], [5.28, 5.08, 5.84], [3.92, 7.43, 5.82], [10.68, 0.4, 5.8], [9.34, 2.75, 5.81], [7.99, 5.08, 5.82], [6.63, 7.42, 5.81], [2.59, 0.39, 5.79], [1.24, 2.74, 5.81], [-0.12, 5.08, 5.82], [-1.48, 7.42, 5.81], [5.3, 0.4, 5.82], [3.94, 2.73, 5.83], [2.58, 5.08, 5.83], [1.24, 7.43, 5.82], [9.38, -0.39, 7.94], [8.01, 1.97, 7.96], [6.63, 4.3, 7.95], [5.25, 6.62, 7.95], [12.02, -0.41, 7.86], [10.69, 1.96, 7.88], [9.34, 4.32, 7.93], [7.96, 6.65, 7.92], [3.95, -0.4, 7.9], [2.58, 1.95, 7.91], [1.23, 4.25, 7.93], [-0.13, 6.65, 7.92], [6.66, -0.39, 7.93], [5.3, 1.95, 7.94], [3.92, 4.26, 7.96], [2.57, 6.62, 7.93], [8.0, 0.4, 10.07], [6.66, 2.74, 10.1], [5.24, 5.02, 10.1], [3.84, 7.39, 10.08], [9.28, 2.9, 10.11], [7.92, 5.16, 10.09], [6.5, 7.44, 10.06], [2.63, 0.25, 9.98], [-0.07, 5.12, 10.05], [-1.48, 7.39, 10.05], [5.31, 0.32, 10.07], [3.95, 2.63, 10.1], [2.54, 5.02, 10.07], [1.21, 7.42, 10.05], [11.35, 1.48, 10.32]], "top_of_the_easiest_route_A": [[9.99, 3.34, 18.35], [12.06, 1.21, 18.32], [2.09, 4.08, 18.36], [14.12, -0.96, 18.36], [4.12, 1.94, 18.35], [5.0, 4.84, 18.37], [0.02, 6.22, 18.4], [6.19, -0.24, 18.4], [7.04, 2.65, 18.37], [7.91, 5.51, 18.37], [8.33, -2.35, 18.4], [9.15, 0.51, 18.36], [11.24, -1.65, 18.35], [8.7, 2.21, 19.55], [10.82, 0.04, 19.5], [11.66, 2.86, 19.5], [12.87, -2.19, 19.55], [2.87, 0.72, 19.5], [3.78, 3.61, 19.55], [9.57, 5.0, 19.54], [4.91, -1.5, 19.53], [5.77, 1.47, 19.54], [6.65, 4.33, 19.54], [1.76, 5.74, 19.53], [7.88, -0.61, 19.53], [4.61, 6.52, 19.54], [1.18, 5.91, 21.86], [5.34, -1.08, 21.86], [3.97, 1.2, 21.75], [2.53, 3.52, 21.76], [3.86, 5.81, 21.76], [8.02, -1.2, 21.86], [6.76, 1.18, 21.76], [5.32, 3.51, 21.74], [6.6, 5.89, 21.74], [10.68, -1.15, 21.75], [9.41, 1.17, 21.76], [8.02, 3.59, 21.74], [9.32, 6.0, 21.76], [13.42, -1.06, 21.76], [12.06, 1.21, 21.77], [10.7, 3.58, 21.75], [7.48, 7.2, 12.15], [9.52, 5.06, 12.31], [5.0, -1.44, 12.34], [0.71, 2.92, 12.32], [1.62, 5.78, 12.34], [7.85, -0.73, 12.33], [2.93, 0.77, 12.29], [3.65, 3.63, 12.3], [4.52, 6.46, 12.34], [10.76, -0.08, 12.31], [5.77, 1.44, 12.33], [6.62, 4.41, 12.35], [8.72, 2.15, 12.32], [-1.69, 6.73, 13.46], [0.38, 4.57, 13.5], [1.22, 7.45, 13.52], [2.43, 2.43, 13.45], [3.28, 5.3, 13.52], [9.52, -1.21, 13.5], [4.54, 0.25, 13.48], [5.36, 3.16, 13.44], [6.22, 6.03, 13.49], [12.46, -0.48, 13.4], [7.44, 0.96, 13.49], [8.28, 3.84, 13.46], [10.35, 1.65, 13.45], [7.89, 5.54, 14.66], [9.94, 3.37, 14.68], [-0.02, 6.24, 14.69], [12.03, 1.2, 14.63], [2.05, 4.09, 14.68], [2.88, 6.98, 14.69], [3.29, -0.96, 14.64], [4.12, 1.94, 14.67], [4.95, 4.81, 14.69], [11.22, -1.69, 14.66], [6.2, -0.24, 14.69], [7.02, 2.66, 14.68], [9.11, 0.48, 14.68], [9.55, 5.04, 15.92], [11.62, 2.88, 15.91], [1.64, 5.77, 15.94], [2.89, 0.73, 15.9], [3.72, 3.62, 15.92], [4.56, 6.5, 15.93], [4.97, -1.44, 15.93], [5.79, 1.45, 15.92], [6.64, 4.33, 15.92], [12.89, -2.15, 15.91], [7.88, -0.71, 15.94], [8.7, 2.16, 15.92], [10.8, 0.0, 15.9], [8.31, 3.83, 17.16], [10.38, 1.68, 17.16], [0.4, 4.57, 17.17], [12.48, -0.47, 17.15], [2.48, 2.42, 17.15], [3.32, 5.3, 17.17], [9.14, 6.72, 17.16], [4.56, 0.24, 17.17], [5.38, 3.14, 17.16], [6.24, 6.02, 17.16], [6.64, -1.91, 17.2], [7.46, 0.97, 17.16], [9.56, -1.19, 17.17], [10.7, 0.45, 1.58], [9.37, 2.78, 1.55], [8.03, 5.11, 1.51], [6.66, 7.45, 1.56], [2.61, 0.4, 1.58], [1.28, 2.78, 1.58], [-0.06, 5.11, 1.53], [-1.44, 7.43, 1.53], [5.29, 0.41, 1.53], [3.97, 2.76, 1.54], [2.63, 5.13, 1.53], [1.26, 7.46, 1.51], [7.99, 0.44, 1.53], [6.66, 2.77, 1.53], [5.32, 5.13, 1.52], [3.95, 7.48, 1.53], [9.36, -0.34, 3.66], [8.02, 2.0, 3.64], [6.68, 4.34, 3.65], [5.31, 6.68, 3.64], [1.26, -0.36, 3.66], [-0.08, 2.0, 3.66], [-1.42, 4.34, 3.65], [-2.78, 6.66, 3.65], [3.98, -0.38, 3.66], [2.64, 1.99, 3.66], [1.29, 4.35, 3.65], [-0.07, 6.67, 3.65], [6.67, -0.36, 3.65], [5.33, 1.98, 3.65], [3.98, 4.34, 3.64], [2.62, 6.68, 3.65], [8.04, 0.45, 5.81], [6.7, 2.79, 5.82], [5.34, 5.12, 5.81], [3.97, 7.47, 5.78], [10.74, 0.44, 5.78], [9.4, 2.8, 5.8], [8.05, 5.11, 5.82], [6.68, 7.45, 5.8], [2.63, 0.41, 5.79], [1.3, 2.78, 5.79], [-0.06, 5.12, 5.82], [-1.43, 7.43, 5.82], [5.34, 0.42, 5.8], [4.01, 2.78, 5.8], [2.67, 5.12, 5.82], [1.29, 7.46, 5.82], [9.41, -0.31, 7.92], [8.09, 2.02, 7.86], [6.69, 4.37, 7.92], [5.33, 6.7, 7.88], [12.09, -0.39, 7.87], [10.79, 2.02, 7.87], [9.43, 4.33, 7.96], [8.0, 6.67, 7.93], [4.0, -0.39, 7.9], [2.67, 1.98, 7.86], [1.34, 4.34, 7.9], [-0.04, 6.66, 7.92], [6.7, -0.32, 7.96], [5.35, 1.96, 7.86], [4.06, 4.3, 7.93], [2.67, 6.69, 7.94], [8.09, 0.52, 10.13], [3.86, 7.62, 10.06], [10.8, 0.49, 9.98], [9.68, 2.85, 10.12], [8.2, 5.11, 10.12], [5.97, 6.22, 10.31], [2.62, 0.35, 9.93], [1.45, 2.8, 9.99], [0.13, 5.13, 10.07], [-1.41, 7.39, 10.05], [5.27, 0.22, 10.13], [4.02, 2.56, 10.09], [2.8, 5.11, 10.09], [1.32, 7.45, 10.05], [6.7, 2.86, 10.33]]}, "run_times": ["search for forms and paths on the learned potential PET-MAD, 21 runs (95 to 187 atoms): 2 to 1,459 s each on 8 vCPUs (AMD EPYC, Intel Xeon).", "search for forms and paths on the learned potential PET-MAD, 2 runs (186 to 188 atoms): 4,626 to 8,665 s each on 16 vCPUs (AMD EPYC).", "force constants on the learned potential PET-MAD, from which DFT's optimiser starts, 14 runs (186 to 187 atoms): 56 to 299 s each on 8 vCPUs (AMD EPYC, Intel Xeon).", "r²SCAN relaxations of forms, paths and saddles in the DFT code, 19 runs (186 to 187 atoms): 17 to 224 s each on one H100.", "r²SCAN single point, with a search for lower electronic states, in the DFT code, 7 runs (186 to 187 atoms): 77 to 100 s each on one H100.", "PBEsol stresses of the perfect crystal, for its lattice, in the DFT code (2 atoms): 13 s on 16 vCPUs (AMD EPYC).", "PBEsol single point, with a search for lower electronic states, in the DFT code, 4 runs (186 to 187 atoms): 40 to 53 s each on one H100.", "RPBE stresses of the perfect crystal, for its lattice, in the DFT code (2 atoms): 13 s on 16 vCPUs (AMD EPYC).", "RPBE single point, with a search for lower electronic states, in the DFT code, 4 runs (186 to 187 atoms): 43 to 49 s each on one H100.", "r²SCAN single point, with a search for lower electronic states, in the DFT code (187 atoms): 119 s on one H200.", "PBEsol single point, with a search for lower electronic states, in the DFT code (187 atoms): 71 s on one H200.", "RPBE single point, with a search for lower electronic states, in the DFT code (187 atoms): 74 s on one H200.", "r²SCAN relaxations of forms, paths and saddles in the DFT code, 6 runs (95 to 96 atoms): 540 to 1,324 s each on 8 vCPUs (AMD EPYC 9755).", "r²SCAN single point, with a search for lower electronic states, in the DFT code, 5 runs (95 to 96 atoms): 584 to 1,484 s each on 8 vCPUs (AMD EPYC, AMD EPYC 9755).", "PBEsol single point, with a search for lower electronic states, in the DFT code, 4 runs (95 to 96 atoms): 355 to 705 s each on 8 vCPUs (AMD EPYC, AMD EPYC 9755).", "RPBE single point, with a search for lower electronic states, in the DFT code, 4 runs (95 to 96 atoms): 338 to 732 s each on 8 vCPUs (AMD EPYC, AMD EPYC 9755)."]}